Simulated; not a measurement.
{"formula": "Mn5Nb(PO4)6", "space_group": "P1", "property": "band gap", "method": {"name": "HSE06, without phonons or spin–orbit coupling", "program": "dft", "known_error": "In our tests on 44 magnetic insulators of 3d metals, HSE06 missed the measured gap, mostly an edge of absorption, by 0.7 eV on average, and was usually too wide."}, "notes": ["The least direct gap is taken within one spin.", "HSE06's band edges were sought on its k-mesh, at points where the ground state's bands lie at or near their edges, and where its own levels pointed to a narrower gap. So a place that symmetry doesn't fix is usually taken from those bands, and is only rough.", "Excitations within a partly filled d shell can absorb light far below this gap.", "Coordinates of k are in the reciprocal axes of the conventional cell.", "The remaining notes are on the crystal's structure and ground state.", "r²SCAN+U can choose the wrong magnetic order, or give one to a crystal that really has none.", "With a U, an order of the d orbitals can distort a crystal far more than it really does."], "caution": "The crystal's structure or ground state is in some doubt; see the notes after the results.", "structure": {"cell": {"a": 8.453, "b": 8.545, "c": 8.58, "alpha": 117.52, "beta": 91.6, "gamma": 119.46}, "sites": [["Mn", "1a", 0, 0, 0], ["Mn", "1a", 0.1382, 0.7036, 0.8491], ["Mn", "1a", 0.2779, 0.4133, 0.7066], ["Mn", "1a", 0.618, 0.6723, 0.3229], ["Mn", "1a", 0.7918, 0.423, 0.2099], ["Nb", "1a", 0.4974, 0.999, 0.4964], ["P", "1a", 0.0795, 0.9101, 0.3043], ["P", "1a", 0.184, 0.4985, 0.3977], ["P", "1a", 0.3864, 0.2041, 0.8959], ["P", "1a", 0.6046, 0.9294, 0.1043], ["P", "1a", 0.6764, 0.5081, 0.6062], ["P", "1a", 0.8978, 0.214, 0.8158], ["O", "1a", 0.0309, 0.5351, 0.3647], ["O", "1a", 0.0643, 0.3872, 0.7954], ["O", "1a", 0.081, 0.8908, 0.116], ["O", "1a", 0.1102, 0.1118, 0.4584], ["O", "1a", 0.1618, 0.3022, 0.2422], ["O", "1a", 0.198, 0.523, 0.5889], ["O", "1a", 0.2213, 0.0207, 0.9039], ["O", "1a", 0.2478, 0.8929, 0.3534], ["O", "1a", 0.3313, 0.3316, 0.8621], ["O", "1a", 0.3851, 0.6942, 0.4291], ["O", "1a", 0.4099, 0.7685, 0.9511], ["O", "1a", 0.4475, 0.0919, 0.7328], ["O", "1a", 0.5215, 0.5269, 0.6784], ["O", "1a", 0.5508, 0.3667, 0.0837], ["O", "1a", 0.5769, 0.8868, 0.2676], ["O", "1a", 0.6142, 0.271, 0.5305], ["O", "1a", 0.6613, 0.1566, 0.1849], ["O", "1a", 0.6848, 0.5404, 0.4461], ["O", "1a", 0.7346, 0.052, 0.6209], ["O", "1a", 0.7605, 0.8973, 0.0497], ["O", "1a", 0.8353, 0.3287, 0.9621], ["O", "1a", 0.8709, 0.653, 0.7565], ["O", "1a", 0.8873, 0.7158, 0.2746], ["O", "1a", 0.9447, 0.0765, 0.8436]], "relaxed_in": "r²SCAN+U (U = 1.7 eV on Mn)", "starting_structure": "a calculated one from the Materials Project"}, "values": {"band_gap_eV": 2.79, "gap_type": "between opposite spins", "valence_top_at": "zone-boundary point k = (0.5, 0, −0.5)", "conduction_bottom_at": "near k = (0.33, 0.33, −0.33)", "least_direct_gap_eV": 2.84, "least_direct_gap_at": "zone-boundary point k = (0.5, 0, −0.5)", "sizes_of_the_largest_moments_within_atomic_spheres_μB": {"Mn": 4.27}}, "ground_state": {"method": "r²SCAN+U", "program": "dft", "energy_above_hull_meV_per_atom": 39, "band_gap_eV": 1.21, "magnetic_order": "ferrimagnetic", "kind_of_order_is_decided_in_this_method": false}, "notes_on_the_results": {"notes": ["The valence top is in the majority spin, and the conduction bottom in the other.", "The remaining notes are on the crystal's structure and ground state.", "The crystal's relaxation began in space group R3 with 36 atoms in the primitive cell, and didn't keep that symmetry.", "The magnetic order is undecided, since the lowest states are too close to rank with confidence."]}, "run_times": {"this_property": ["HSE06 single point with band energies (36 atoms, 3×3×3 k-mesh, bands at 9 k-points, spin-polarised): 2.0 min on 32 vCPUs (AMD EPYC)."]}}